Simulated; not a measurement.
{"formula": "RbNaUBr6", "space_group": "P-31c", "property": "magnetic ground state among collinear orders", "method": {"name": "r²SCAN+U (U = 1 eV on uranium)", "program": "dft", "known_error": "On oxides and halides of Ce and uranium we have tested it on only two measured magnets, which are too few to give its error."}, "notes": ["The moments are spins alone, and a site's is that within a sphere whose radius is about 0.4 of its atom's shortest bond.", "The values with spin–orbit coupling rest on a further run, with no atom moved and the spins started along c. All the others leave it out. A small change in an actinide's spin doesn't show that the coupling matters little.", "The moments on uranium are the spins alone, without the orbital moment, which opposes the spin and is usually as large or larger. The real moments on uranium, and their order, may be quite different, or they may vanish.", "This is the lowest state found from seven collinear starts.", "In our tests on UO₂, CeO₂ and CeF₃, the gap in r²SCAN+U was about 1 to 3 eV too narrow (against the measured gaps in Chen and Kaltsoyannis, J. Phys. Chem. C 126, 11426, 2022; Lukens et al., Chemical Science, 2023; and Itoh et al., Journal of Luminescence, 2009).", "With spin–orbit coupling a gap in r²SCAN+U is usually too narrow, so it needn't be nearer the real one than the gap without."], "caution": "Some of these results are doubtful; see the notes after them.", "structure": {"cell": {"a": 7.469, "c": 14.876}, "sites": [["Rb", "2b", 0, 0, 0], ["Na", "2c", "1/3", "2/3", 0.25], ["U", "2d", "2/3", "1/3", 0.25], ["Br", "12i", 0.0175, 0.3767, 0.6399]], "relaxed_in": "r²SCAN+U (U = 1 eV on uranium)", "starting_structure": "a calculated one from the Alexandria database"}, "values": {"magnetic_order": "ferromagnetic", "kind_of_order_is_decided_in_this_method": false, "net_moment_μB_per_formula_unit": 2.0, "magnetisation_T": 0.065, "site_moments_μB": {"U": 1.97}, "with_spin_orbit": {"sizes_of_spin_moments_μB": {"U": 1.85}, "net_spin_moment_μB_per_formula_unit": 1.9}, "without_it_on_the_same_k_points": {"sizes_of_spin_moments_μB": {"U": 1.97}, "net_spin_moment_μB_per_formula_unit": 2.0}}, "ground_state": {"method": "r²SCAN+U", "program": "dft", "energy_above_hull_meV_per_atom": 11}, "notes_on_the_results": {"notes": ["The magnetic order is undecided, since the lowest states are too close to rank with confidence. One of them has opposed spins and no net moment, and the values are for another. The spins lie 7.5 Å or more apart and hardly couple, so they would be paramagnetic at all but the lowest temperatures.", "The electrons with a U may settle in several states, and this is the lowest that a search found in this cell."]}}